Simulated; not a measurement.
{"formula": "MnRhCuZn", "space_group": "I-4m2", "property": "electric field gradients and quadrupole couplings", "method": {"name": "r²SCAN", "program": "dft", "known_error": "In our tests on 74 crystals, none a known magnet or with a U, 83 quadrupole couplings lay typically 10% from the measured ones, but small ones can be far off, and in four salts with nearly degenerate d orbitals Fe's Mössbauer splittings were mostly 1.6 to 3 times too large."}, "notes": ["The gradients are for atoms at rest. Vzz is the tensor's principal value of largest size. A coupling is the size of eQVzz/h, for the isotope's tabulated quadrupole moment Q (Stone, IAEA, INDC(NDS)-0833, 2021).", "The gradients are those of the magnetic state, whose order, uneven filling of the orbitals or slight distortion can give a site a gradient or an asymmetry that the structure's symmetry forbids. Where it makes a site's atoms differ, the largest is given. An NQR line leaves out the hyperfine field of that order, which would split it.", "The remaining notes are on the crystal's structure and ground state.", "r²SCAN can give a metal moments that are too large, or that the real one lacks, and can choose the wrong order."], "caution": "Some of these results are doubtful; see the notes after them.", "values": {"sites": {"Mn": {"Vzz_1e21_V_per_m2": -1.59, "asymmetry": 0.0, "isotope": "55Mn", "quadrupole_coupling_size_MHz": 12.7, "highest_NQR_line_MHz": 3.8}, "Rh": {"Vzz_1e21_V_per_m2": 3.18, "asymmetry": 0.0}, "Cu": {"Vzz_1e21_V_per_m2": 3.62, "asymmetry": 0.0, "Vzz_axis": "along c", "isotope": "63Cu", "quadrupole_coupling_size_MHz": 19.2, "highest_NQR_line_MHz": 9.62}, "Zn": {"Vzz_1e21_V_per_m2": -0.91, "asymmetry": 0.0, "isotope": "67Zn", "quadrupole_coupling_size_MHz": 2.69, "highest_NQR_line_MHz": 0.806}}}, "structure": {"cell": {"a": 3.873, "c": 7.012}, "sites": [["Mn", "2a", 0, 0, 0], ["Rh", "2c", 0, 0.5, 0.25], ["Cu", "2d", 0, 0.5, 0.75], ["Zn", "2b", 0, 0, 0.5]], "relaxed_in": "r²SCAN", "starting_structure": "a calculated one from the Open Quantum Materials Database"}, "ground_state": {"method": "r²SCAN", "program": "dft", "energy_above_hull_meV_per_atom": 12, "magnetic_order": "antiferromagnetic"}, "notes_on_the_results": {"notes": ["By Löwdin's projections, Cu's d orbitals hold 9.76 electrons, and dxy + dx²−y² − (dxz + dyz)/2 − dz² is −0.01, with z along the axis of Vzz. These counts move charge from anions to cations, so they compare only between sites with like neighbours, and to about 0.03 electron. A positive imbalance makes Vzz more positive, but uneven p orbitals, which aren't counted, often outweigh it.", "At Mn, Rh and Zn, a coarser mesh of k-points may change the gradient by up to a quarter, or by 0.04 × 10²¹ V/m² where it is small.", "The remaining notes are on the crystal's structure and ground state.", "The crystal's relaxation began in space group F-43m with 4 atoms in the primitive cell, and didn't keep that symmetry.", "Against the structure on which the magnetic orders were first compared, the lowest one's relaxation strains the crystal by up to 16.1%."]}, "run_times": {"this_property": ["r²SCAN single point with electric field gradients, 2 runs (8 atoms, spin-polarised): 58 s (1,728 k-points) and 79 s (3,600 k-points) on 16 vCPUs.", "r²SCAN single point (8 atoms, 810 k-points, spin-polarised): 1.8 min on 4 vCPUs (Intel Xeon).", "Together these used 44 vCPU-minutes."]}}